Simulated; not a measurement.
{"formula": "BaMnO2", "space_group": "Pnma", "property": "relaxed structure and formation energy", "method": {"name": "r²SCAN+U (U = 1.7 eV on Mn)", "program": "dft", "known_error": "On oxides and halides with a U in our tests, it missed measured formation enthalpies by 0.03 eV per atom and volumes by 1% on average. Its competing phases and elements may have used any of our builds. Put on one zero, their energies agreed within 0.13 meV per atom in nine of ten, but about one magnetic run in fifty ended in another state."}, "notes": ["A learned potential took the relaxation's first steps, and DFT finished it. No distortion of lower symmetry was looked for, except any that an order of spins or orbitals brings, so the crystal may be unstable against one.", "The hull is built from a list of measured and predicted phases of these elements, in the same method. Most of those were relaxed by a learned potential and then loosely by DFT, which in a few left the potential's cell as it was.", "The energies of the metals with a U, and of O₂, F₂ and Cl₂, each have a shift that is fitted to measured formation enthalpies.", "A label such as Ba1 counts that element's sites, in the structure's order.", "The formation energy is relative to bcc Ba, Mn's fitted energy and O₂'s fitted energy.", "A real form can lie above another if it is made at high pressure or temperature. DFT can also misrank two forms, as r²SCAN puts rutile above anatase, and hcp Co above bcc.", "In our tests on oxides of divalent Mn or Ni, the gap in r²SCAN with a U was mostly too narrow, by up to 1.8 eV.", "r²SCAN+U can choose the wrong magnetic order, or give one to a crystal that really has none."], "structure": {"cell": {"a": 10.316, "b": 9.456, "c": 11.258}, "sites": [["Ba", "4c", 0.0687, 0.25, 0.3776], ["Ba", "4c", 0.0823, 0.25, 0.866], ["Ba", "8d", 0.2304, 0.0185, 0.1221], ["Mn", "8d", 0.0819, 0.6066, 0.8664], ["Mn", "8d", 0.1061, 0.6114, 0.3645], ["O", "4a", 0, 0, 0], ["O", "4c", 0.0587, 0.25, 0.1451], ["O", "4c", 0.3219, 0.25, 0.7342], ["O", "4c", 0.3513, 0.25, 0.9968], ["O", "8d", 0.0341, 0.0129, 0.7189], ["O", "8d", 0.2387, 0.044, 0.3862]], "relaxed_in": "r²SCAN+U (U = 1.7 eV on Mn)", "before_relaxation": {"source": "a calculated one from the Materials Project", "space_group": "Pnma", "cell": {"a": 10.667, "b": 9.751, "c": 11.494}, "sites": [["Ba", "4c", 0.0661, 0.25, 0.3789], ["Ba", "4c", 0.0759, 0.25, 0.8583], ["Ba", "8d", 0.2305, 0.0218, 0.1165], ["Mn", "8d", 0.079, 0.5949, 0.8612], ["Mn", "8d", 0.1127, 0.6063, 0.3623], ["O", "4a", 0, 0, 0], ["O", "4c", 0.0548, 0.25, 0.1511], ["O", "4c", 0.3269, 0.25, 0.7329], ["O", "4c", 0.3538, 0.25, 0.9966], ["O", "8d", 0.043, 0.0219, 0.7104], ["O", "8d", 0.235, 0.0546, 0.3902]]}}, "values": {"formation_energy_eV_per_atom": -2.451, "energy_above_hull_meV_per_atom": 8, "band_gap_eV": 1.82, "gap_is_direct": false, "least_direct_gap_eV": 1.83, "density_g_per_cm3": 5.43, "volume_Å3_per_atom": 17.16, "magnetic_order": "antiferromagnetic", "kind_of_order_is_decided_in_this_method": true, "net_moment_μB_per_formula_unit": 0.0, "dimensions_of_bonding": 3, "is_polar": false, "nearest_neighbours_Å": {"Mn–O": 1.96, "Ba–O": 2.62}, "neighbours": {"Ba1": "6 O (3 at 2.62, 1 at 2.65 and 2 at 2.91 Å)", "Ba2": "10 O at 2.83 to 3.35 Å", "Ba3": "7 O at 2.68 to 2.98 Å [1 more O at 3.28 Å]", "Mn1": "4 O at 1.96 to 2.07 Å and 1 Mn at 2.71 Å [MnO₄, with angles of 95 to 155°]", "Mn2": "4 O at 1.96 to 2.10 Å and 1 Mn at 2.62 Å [MnO₄, with angles of 92 to 145°]", "O1": "2 Mn at 2.00 Å (180° apart) and 4 Ba (2 at 2.75 and 2 at 2.93 Å)", "O2, O3 and O4": "2 Mn at 1.99 to 2.10 Å (77 to 86° apart) and 4 Ba at 2.62 to 3.15 Å", "O5": "2 Mn at 1.96 and 2.07 Å (145° apart) and 3 Ba (1 at 2.68, 1 at 2.83 and 1 at 2.91 Å)", "O6": "2 Mn at 1.96 and 2.02 Å (148° apart) and 4 Ba (3 at 2.62 to 2.98 and 1 at 3.35 Å)"}, "shortest_distances_of_other_pairs_Å": {"Ba–Mn": 3.26, "Ba–Ba": 3.93}, "lowest_mixture_of_other_formulas": [{"formula": "BaMn2O3", "space_group": "Immm", "share_of_atoms": 0.5, "formation_energy_eV_per_atom": -2.311, "structure_is_from": "the Materials Project"}, {"formula": "Ba2MnO3", "space_group": "C2/c", "share_of_atoms": 0.5, "formation_energy_eV_per_atom": -2.603, "structure_is_from": "the Materials Project"}], "energy_above_that_mixture_meV_per_atom": 6}, "notes_on_the_results": {"notes": ["Through its 6 O, Ba1 shares edges with 4 Ba and 4 Mn, and corners with 8 Ba (Ba–O–Ba 106 to 176°) and 4 Mn. Through its 10 O, Ba2 shares faces with 4 Ba and 4 Mn, edges with 2 Ba and 4 Mn, and corners with 10 Ba. Through its 7 O, Ba3 shares faces with 2 Ba, edges with 4 Ba and 5 Mn, and corners with 5 Ba and 4 Mn. Through its 4 O, Mn1 shares a face with 1 Ba, edges with 5 Ba, and corners with 2 Ba and 4 Mn (Mn–O–Mn 86 to 180°). Through its 4 O, Mn2 shares a face with 1 Ba, edges with 4 Ba and 1 Mn, and corners with 4 Ba and 2 Mn (Mn–O–Mn 145 to 148°).", "The crystal lies 8 meV per atom above another structure of this formula, one built by analogy with a form of BaCoO₂, in space group P3_121. That structure has a formation energy of −2.459 eV per atom and 17.5 Å³ per atom, and is listed with 12 atoms in its primitive cell. On its own mesh of k-points, that structure's gap is 2.0 eV in r²SCAN+U (a full calculation may find another magnetic order, and a gap that differs by about 1 eV).", "The relaxed crystal is itself among the listed phases, one from the Materials Project, and the Materials Project or the COD lists a sample in its space group.", "Occupations of the d shells' natural orbitals, out of 1 for each spin, with U = 1.7 eV on Mn: Mn1, majority 0.99 × 3, 0.97, 0.86 and minority 0.17, 0.10, 0.09, 0.07, 0.06; Mn2, majority 1.00, 0.99 × 2, 0.97, 0.92 and minority 0.14, 0.10, 0.09, 0.07, 0.05.", "The band gap is indirect, from the zone-boundary point k = (0, 0.5, 0.5) to Γ. The least direct gap lies at Γ. Here k is in the reciprocal axes of the conventional cell."]}, "run_times": {"relaxation_and_ground_state": ["The learned potential PET-OMat, first guess at the structure, which DFT may not use (64 atoms): 13 s on 4 vCPUs (AMD EPYC).", "r²SCAN+U single point, 22 runs (64 atoms, spin-polarised): from 72 s (8 k-points) to 14 min (3×3×3 k-mesh, light settings) on 4 vCPUs, summing to 87 min.", "r²SCAN+U single point, 73 runs (spin-polarised): from 27 s (64 atoms, 3×3×3 k-mesh, light settings) to 2.4 min (128 atoms, 8 k-points, light settings) on 16 vCPUs, summing to 94 min.", "r²SCAN+U single point, 8 runs (64 atoms, spin-polarised): from 5 s to 6 s (both of those: 3×3×3 k-mesh, light settings) on one H100 GPU, summing to 46 s.", "r²SCAN+U relaxation, 2 runs (spin-polarised, 6 steps): 76 s (64 atoms, 3×3×3 k-mesh) and 2.7 min (128 atoms, 9 k-points) on 16 vCPUs (AMD EPYC).", "r²SCAN+U relaxation, 2 runs (64 atoms, 8 k-points, spin-polarised): 3.5 min (6 steps) and 4.0 min (7 steps) on 4 vCPUs (AMD EPYC).", "r²SCAN+U single point with band energies (64 atoms, 36 k-points, bands at 47 k-points, spin-polarised): 12 s on one H100 GPU.", "r²SCAN+U single point with band energies (64 atoms, 36 k-points, bands at 18 k-points, spin-polarised): 2.4 min on 16 vCPUs (Intel Xeon 6975P-C).", "Together these used 33 vCPU-hours and 58 s of an H100."]}}